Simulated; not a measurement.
{"formula": "CrHfTiO6", "space_group": "P4_2nm", "property": "dielectric response", "method": {"name": "r²SCAN+U (U = 1 eV on Cr and 1.4 eV on Ti) finite displacements for the vibrations and the Born charges, by forces and Berry phases, and HSE06 perturbation theory for the electronic permittivity, at 0 K, in its magnetic order", "program": "dft", "known_error": "In our tests of this method on magnetic insulators in which HSE06 gave a value, most of them with a U, the electronic permittivity was typically 5% from the measured one (12 crystals, whose mean errors reached 10%), and the static one typically 7% (15, many measured at room temperature, whose mean errors reached 21%)."}, "notes": ["Perturbation theory here doesn't take r²SCAN with spin, so the electronic permittivity is HSE06's, on the same structure.", "The indices and the reflectance, at normal incidence, hold well below the gap and above the vibrations, and the polarisability is by Clausius and Mossotti's relation. A single permittivity is a mean over directions, and the single index and the reflectance follow from the mean electronic permittivity. The principal indices are listed lowest first, and the birefringence is their spread.", "Tensors have x along a and y in the plane of a and b, and a Born tensor is that of the atom at its site's listed position, with a row for each direction of the field. An element's sites are numbered in the structure's order.", "The listed frequencies are harmonic, at Γ and transverse, with each degenerate set given once, and a negative one is imaginary. Stability away from Γ wasn't calculated.", "The values leave out spin–orbit coupling.", "The remaining notes are on the crystal's structure and ground state.", "r²SCAN+U can choose the wrong magnetic order, or give one to a crystal that really has none."], "caution": "Some of these results are doubtful; see the notes after them.", "structure": {"cell": {"a": 4.616, "c": 9.126}, "sites": [["Cr", "2a", 0, 0, 0], ["Hf", "2a", 0, 0, 0.3308], ["Ti", "2a", 0, 0, 0.6694], ["O", "4c", 0.1859, 0.1859, 0.8353], ["O", "4c", 0.2013, 0.2013, 0.1562], ["O", "4c", 0.2083, 0.2083, 0.506]], "relaxed_in": "r²SCAN+U (U = 1 eV on Cr and 1.4 eV on Ti)", "starting_structure": "a calculated one from the Alexandria database"}, "values": {"static_permittivity": null, "electronic_permittivity": 6.21, "ionic_permittivity": null, "refractive_index": 2.49, "principal_refractive_indices": [2.481, 2.498, 2.498], "birefringence": 0.017, "reflectance_below_the_gap": 0.183, "electronic_polarisability_Å3_per_formula_unit": 14.7, "static_permittivity_tensor": null, "electronic_permittivity_tensor": [[6.24, 0, 0], [0, 6.24, 0], [0, 0, 6.15]], "born_charges_e": [{"site": "Cr", "mean": 5.92, "tensor": [[5.91, -1.5, 0], [-1.5, 5.91, 0], [0, 0, 5.93]]}, {"site": "Hf", "mean": 6.3, "tensor": [[6.21, -0.01, 0], [-0.01, 6.21, 0], [0, 0, 6.46]]}, {"site": "Ti", "mean": 6.9, "tensor": [[6.94, -0.39, 0], [-0.39, 6.94, 0], [0, 0, 6.82]]}, {"site": "O1", "mean": -3.01, "tensor": [[-2.72, -1.17, -0.3], [-1.17, -2.72, -0.3], [0.04, 0.04, -3.61]]}, {"site": "O2", "mean": -3.24, "tensor": [[-3.31, -1.74, -0.31], [-1.74, -3.31, -0.31], [-0.3, -0.3, -3.09]]}, {"site": "O3", "mean": -3.3, "tensor": [[-3.5, -2.2, 0.08], [-2.2, -3.5, 0.08], [0.12, 0.12, -2.9]]}], "infrared_active_frequencies_cm-1": [-101, 65, 133, 171, 227, 245, 292, 296, 322, 354, 369, 392, 402, 423, 455, 501, 505, 514, 540, 603, 704, 768], "permittivity_that_each_adds": null, "other_optical_frequencies_cm-1": [119, 136, 209, 246, 259, 343, 349, 399, 428, 434, 509, 616, 656, 700, 810], "highest_polar_longitudinal_frequency_cm-1": 819}, "ground_state": {"method": "r²SCAN+U", "program": "dft", "energy_above_hull_meV_per_atom": 90, "magnetic_order": "ferromagnetic"}, "notes_on_the_results": {"notes": ["The static permittivity is too unsure to count as a result. A vibration at Γ is imaginary, at 101i cm⁻¹, so in r²SCAN+U the crystal would distort, unless zero-point motion or heat holds it. The ions' response holds only at a minimum. Moving the atoms along the vibration at 101i cm⁻¹ would lower the space group to Cm or Pc, or further, depending on how its components are combined. From the electrons and the real vibrations alone, the static permittivity would be 47.9 in the plane of a and b and 43.9 along c, with a mean of 46.6. That leaves out a polar vibration that came out imaginary or at zero, so a real crystal's value may be far higher for a field along that vibration's dipole.", "The lowest optical vibration's kinetic energy is 61% O and 33% Ti, and the highest one's 99% O.", "By site, the lowest vibration's kinetic energy is 33% Ti, 27% O2, 24% O1 and 10% O3.", "Where the gap without exact exchange is narrow or closed, as it is here, HSE06's electronic permittivity can be far off.", "For comparison, the crystal was relaxed again and calculated wholly in PBEsol, with a U of 2.8 eV on Cr. Its volume there is 0.7% smaller. Its gap on the k-mesh is then 0.34 eV. That gives a mean electronic permittivity of 10.63 and no firm static one, with the lowest vibration at 40i cm⁻¹. That relaxation, and any run in PBEsol with phonons or Berry phases, count in this record's times, but not in its values.", "The remaining notes are on the crystal's structure and ground state.", "In our tests on oxides of tetravalent or pentavalent Cr, so narrow a gap in r²SCAN with a U was typically a quarter of HSE06's. So it may be several times too narrow, though the only one that we could set against measurement was too wide."]}, "run_times": {"this_property": ["r²SCAN+U finite-difference Γ-point phonons with their ground state (18 atoms, 192 k-points, spin-polarised): 36 min on 16 vCPUs (Intel Xeon).", "r²SCAN+U single point with Berry-phase polarisation, 22 runs (18 atoms, 256 k-points, spin-polarised): 21 s to 2.4 min each on 16 vCPUs (Intel Xeon), summing to 27 min.", "HSE06 single point (18 atoms, 75 k-points, spin-polarised): 4.2 min on 16 vCPUs (Intel Xeon).", "HSE06 DFPT permittivity and Born charges with their ground state (18 atoms, 75 k-points, further k-points of its own for the field's response, spin-polarised): 8.0 min on 32 vCPUs (Intel Xeon).", "PBEsol+U single point, 11 runs (18 atoms, spin-polarised): from 12 s (32 k-points, light settings) to 55 s (256 k-points) on 4 vCPUs (Intel Xeon), summing to 5.0 min.", "PBEsol+U search for the lowest filling of the orbitals, 2 runs (18 atoms, 18 k-points, spin-polarised, light settings): 14 to 95 s each on 4 vCPUs (Intel Xeon).", "PBEsol+U relaxation (18 atoms, 100 k-points, spin-polarised, 7 steps): 43 s on 16 vCPUs (Intel Xeon).", "PBEsol+U single point with band energies (18 atoms, 192 k-points, bands at 74 k-points, spin-polarised): 26 s on 16 vCPUs (Intel Xeon).", "PBEsol+U single point with band energies (18 atoms, 192 k-points, bands at 10 k-points, spin-polarised): 43 s on 4 vCPUs (Intel Xeon).", "PBEsol+U DFPT Γ-point phonons, permittivity and Born charges with their ground state (18 atoms, 192 k-points, further k-points of its own for the field's response, spin-polarised): 11 min on 16 vCPUs (Intel Xeon).", "Together these used 26 vCPU-hours."]}}